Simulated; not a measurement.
{"series": "The Au–Al system", "what_changes": "the share of Al, and with it the structure", "about": "These values are gathered from the members' own records, and the series may have further members that aren't given here. A pair of members is compared in the methods that have both. The methods disagree on it if two put it in opposite orders, each by more than any stated margin, and it's otherwise too close to tell if one is within that margin. Signs are counted likewise. A percentage is null where the mean size is within the margin. Agreement between methods doesn't show that they're right.", "quantities": [{"quantity": "the mean ρλ at 295 K, in 1e-16 Ω m²", "methods_and_checks": ["Plane-wave PAW DFT in our DFT code, on perfect crystals, each at its functional's own 0 K lattice."], "members": [{"member": "Cu (fcc), as the reference", "r²SCAN": 6.57, "PBEsol": 6.52, "RPBE": 6.92, "r²SCAN with spin–orbit coupling": 6.58, "LAK": 6.59, "TASK": 6.57, "HSE06": 6.58, "r²SCAN in VASP": 6.57}, {"member": "Au (fcc)", "r²SCAN": 8.52, "PBEsol": 8.37, "RPBE": 8.82, "r²SCAN with spin–orbit coupling": 8.55, "LAK": 8.51, "TASK": 8.5, "HSE06": 8.57}, {"member": "AuAl (space group P2_1/m)", "r²SCAN": 13.6, "PBEsol": 13.6, "RPBE": 13.5, "r²SCAN with spin–orbit coupling": 13.9, "LAK": 13.6, "TASK": 13.7, "HSE06": 13.7}, {"member": "AuAl2 (fluorite)", "r²SCAN": 10.2, "PBEsol": 10.1, "RPBE": 10.3, "r²SCAN with spin–orbit coupling": 11.2, "LAK": 10.2, "TASK": 10.3, "HSE06": 10.1}], "agreement": {"margin": 0.05, "PBEsol against r²SCAN": {"on_each_member's_sign": {"agree": 4, "disagree": 0}, "on_each_pair's_order": {"agree": 6, "disagree": 0}, "mean_difference": -0.075, "mean_absolute_difference_as_percent_of_the_mean_size": 0.8, "mean_absolute_difference_in_changes_between_members_as_percent_of_their_mean_size": 2.2}, "RPBE against r²SCAN": {"on_each_member's_sign": {"agree": 4, "disagree": 0}, "on_each_pair's_order": {"agree": 6, "disagree": 0}, "mean_difference": 0.163, "mean_absolute_difference_as_percent_of_the_mean_size": 2.2, "mean_absolute_difference_in_changes_between_members_as_percent_of_their_mean_size": 6.8}, "r²SCAN with spin–orbit coupling against r²SCAN": {"on_each_member's_sign": {"agree": 4, "disagree": 0}, "on_each_pair's_order": {"agree": 6, "disagree": 0}, "mean_difference": 0.335, "mean_absolute_difference_as_percent_of_the_mean_size": 3.4, "mean_absolute_difference_in_changes_between_members_as_percent_of_their_mean_size": 14.2}, "LAK against r²SCAN": {"on_each_member's_sign": {"agree": 4, "disagree": 0}, "on_each_pair's_order": {"agree": 6, "disagree": 0}, "mean_difference": 0.0025, "mean_absolute_difference_as_percent_of_the_mean_size": 0.1, "mean_absolute_difference_in_changes_between_members_as_percent_of_their_mean_size": 0.4}, "TASK against r²SCAN": {"on_each_member's_sign": {"agree": 4, "disagree": 0}, "on_each_pair's_order": {"agree": 6, "disagree": 0}, "mean_difference": 0.045, "mean_absolute_difference_as_percent_of_the_mean_size": 0.6, "mean_absolute_difference_in_changes_between_members_as_percent_of_their_mean_size": 2.0}, "HSE06 against r²SCAN": {"on_each_member's_sign": {"agree": 4, "disagree": 0}, "on_each_pair's_order": {"agree": 6, "disagree": 0}, "mean_difference": 0.015, "mean_absolute_difference_as_percent_of_the_mean_size": 0.7, "mean_absolute_difference_in_changes_between_members_as_percent_of_their_mean_size": 2.8}}}, {"quantity": "the bulk's mean phonon-limited resistivity at 295 K, in µΩ cm", "methods_and_checks": [{"for": ["Cu (fcc), as the reference", "Au (fcc)"], "about": "Plane-wave PAW DFT in our DFT code, on perfect crystals, each at its functional's own 0 K lattice. The linearised Boltzmann equation was solved with harmonic phonons and their couplings from density-functional perturbation theory. It leaves out thermal expansion, anharmonicity, defects, and scattering by other electrons or by spins. A mean resistivity is that of the mean conductivity. A mean free path is the Fermi surface's ρλ over the resistivity, unless it's weighted by the current. This method passed its lab check on elemental metals. At room temperature the main method differed from the measured phonon-limited resistivities of 7 nonmagnetic cubic metals by 8% on average (6 too low), and gave no value for one hexagonal one. In the one magnet, whose scattering by spins it leaves out, it was 55% too low. It differed from less certain values for Ru by 13% on average (all too low)."}, {"for": ["AuAl (space group P2_1/m)", "AuAl2 (fluorite)"], "about": "Plane-wave PAW DFT in our DFT code, on perfect crystals, each at its functional's own 0 K lattice. The linearised Boltzmann equation was solved with harmonic phonons and their couplings from density-functional perturbation theory. It leaves out thermal expansion, anharmonicity, defects, and scattering by other electrons or by spins. A mean resistivity is that of the mean conductivity. A mean free path is the Fermi surface's ρλ over the resistivity, unless it's weighted by the current. This method missed its lab check. At room temperature the main method differed from the measured phonon-limited resistivities of 10 compounds by a factor of 1.6 on average (7 too low). Studies of one compound can differ by 70%. It differed from 16 less certain values, most of which include defects' resistance, by a factor of 1.9 on average (15 too low)."}], "members": [{"member": "Cu (fcc), as the reference", "r²SCAN": 1.66, "PBEsol": 1.62, "RPBE": 1.87}, {"member": "Au (fcc)", "r²SCAN": 2.81, "PBEsol": 2.35, "RPBE": 3.29, "r²SCAN with spin–orbit coupling": 3.27}, {"member": "AuAl (space group P2_1/m)", "r²SCAN": 12.1, "PBEsol": 10.6, "RPBE": 12.3, "r²SCAN with spin–orbit coupling": 13.8}, {"member": "AuAl2 (fluorite)", "r²SCAN": 5.92, "PBEsol": 5.74, "RPBE": 6.42, "r²SCAN with spin–orbit coupling": 6.84}], "agreement": {"margin": 0.05, "PBEsol against r²SCAN": {"on_each_member's_sign": {"agree": 4, "disagree": 0}, "on_each_pair's_order": {"agree": 6, "disagree": 0}, "mean_difference": -0.545, "mean_absolute_difference_as_percent_of_the_mean_size": 9.7, "mean_absolute_difference_in_changes_between_members_as_percent_of_their_mean_size": 13.5}, "RPBE against r²SCAN": {"on_each_member's_sign": {"agree": 4, "disagree": 0}, "on_each_pair's_order": {"agree": 6, "disagree": 0}, "mean_difference": 0.348, "mean_absolute_difference_as_percent_of_the_mean_size": 6.2, "mean_absolute_difference_in_changes_between_members_as_percent_of_their_mean_size": 3.4}, "r²SCAN with spin–orbit coupling against r²SCAN": {"on_each_member's_sign": {"agree": 3, "disagree": 0}, "on_each_pair's_order": {"agree": 3, "disagree": 0}, "mean_difference": 1.03, "mean_absolute_difference_as_percent_of_the_mean_size": 14.8, "mean_absolute_difference_in_changes_between_members_as_percent_of_their_mean_size": 13.3}}}, {"quantity": "the mean resistivity of a 10 nm square line with diffuse walls at 295 K, in µΩ cm", "methods_and_checks": ["Plane-wave PAW DFT in our DFT code, on perfect crystals, each at its functional's own 0 K lattice. Each film or square line is a flawless single crystal at 295 K, with the bulk's bands, and with walls that are assumed to scatter every electron diffusely. Grain boundaries, liners, surface states and confinement are left out, so the narrowest widths only show that model's limit. It's solved in the relaxation-time approximation, in which each state takes the transport time of the nearest patch of the Fermi surface in the bulk's full Boltzmann solution for scattering by phonons. A mean is over 192 evenly spread orientations, as for long grains in series. This model passed its lab check on elemental metals' films. With diffuse faces the main method differed from 16 measured rises in resistivity of thin single-crystal films, of 6 elemental metals and nearly all from one laboratory, by 39% on average (12 too low), where our limit for passing is 50%, and gave about half of the one magnet's. It differed from 12 less certain values by a factor of 1.5 on average. An earlier study of this model missed a stricter limit on more films. Lines are unchecked. No compound has a firm check."], "members": [{"member": "Cu (fcc), as the reference", "r²SCAN": 8.12, "PBEsol": 8.03, "RPBE": 8.68}, {"member": "Au (fcc)", "r²SCAN": 11.1, "PBEsol": 10.5, "RPBE": 11.9, "r²SCAN with spin–orbit coupling": 11.6}, {"member": "AuAl (space group P2_1/m)", "r²SCAN": 29.2, "PBEsol": 27.1, "RPBE": 29.0, "r²SCAN with spin–orbit coupling": 31.6}, {"member": "AuAl2 (fluorite)", "r²SCAN": 15.9, "PBEsol": 15.6, "RPBE": 16.5, "r²SCAN with spin–orbit coupling": 18.1}], "agreement": {"margin": 0.2, "PBEsol against r²SCAN": {"on_each_member's_sign": {"agree": 4, "disagree": 0}, "on_each_pair's_order": {"agree": 6, "disagree": 0}, "mean_difference": -0.772, "mean_absolute_difference_as_percent_of_the_mean_size": 4.8, "mean_absolute_difference_in_changes_between_members_as_percent_of_their_mean_size": 9.3}, "RPBE against r²SCAN": {"on_each_member's_sign": {"agree": 4, "disagree": 0}, "on_each_pair's_order": {"agree": 6, "disagree": 0}, "mean_difference": 0.44, "mean_absolute_difference_as_percent_of_the_mean_size": 3.4, "mean_absolute_difference_in_changes_between_members_as_percent_of_their_mean_size": 4.5}, "r²SCAN with spin–orbit coupling against r²SCAN": {"on_each_member's_sign": {"agree": 3, "disagree": 0}, "on_each_pair's_order": {"agree": 3, "disagree": 0}, "mean_difference": 1.7, "mean_absolute_difference_as_percent_of_the_mean_size": 9.1, "mean_absolute_difference_in_changes_between_members_as_percent_of_their_mean_size": 10.5}}}]}